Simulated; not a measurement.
{"formula": "CuAgIn", "space_group": "Ima2", "property": "Bader charges", "method": {"name": "r²SCAN, with Bader's analysis of the density", "program": "our DFT code", "known_error": "In our tests on over 100 crystals, our DFT code's and VASP's mean charges of an element differed by 0.01 e in the median, and by about 0.3 e at most, in perchlorates, where our DFT code's match a calculation with all the electrons."}, "notes": ["A Bader charge is not an oxidation state: in a salt it's usually smaller, and in an alloy it also counts how the atoms share the space.", "Our own script averages the atoms' charges, and gives any maximum of the density on a bond between two like atoms of a non-metal or metalloid to those atoms.", "Electrons between the atoms, as in an electride, count as an atom's unless the density has a maximum there."], "values": {"mean_charges_e": {"Cu": -0.14, "Ag": -0.18, "In": 0.33}, "mean_basin_volumes_Å3": {"Cu": 13.7, "Ag": 18.8, "In": 19.1}}, "structure": {"cell": {"a": 5.201, "b": 5.569, "c": 7.123}, "sites": [["Cu", "4a", 0, 0, 0], ["Ag", "4b", 0.25, 0.1318, 0.3277], ["In", "4b", 0.25, 0.645, 0.1812]], "relaxed_in": "r²SCAN", "starting_structure": "a calculated one from the Alexandria database"}, "ground_state": {"method": "r²SCAN", "program": "our DFT code", "energy_above_hull_meV_per_atom": 67, "magnetic_order": "none"}, "notes_on_the_results": {"notes": ["The remaining notes are on the crystal's structure and ground state.", "The crystal's relaxation began in space group Cc with 6 atoms in the primitive cell, and ended within 0.03 Å of the higher symmetry of space group Ima2."]}, "run_times": {"this_property": ["Our DFT code, r²SCAN single point with Bader charges (6 atoms, 945 k-points): 71 s on 4 vCPUs (AMD EPYC)."]}}